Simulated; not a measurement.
{"formula": "Ni5Rh2Cu2", "space_group": "C2/m", "property": "orbital make-up of the electronic states", "method": {"name": "r²SCAN, with Löwdin's projections of the states", "program": "our DFT code", "known_error": "In our tests on 61 crystals, our DFT code and VASP agreed within 0.05 eV on a centre and 1 point on a share nine times in ten, but another choice of orbitals often changes a share by 10 to 60% of itself, and typically moves a centre by 0.1 eV, or by 0.3 for an early metal's d and 0.7 for a metal's p."}, "notes": ["Our DFT code projects the states on free atoms' orbitals, made orthogonal by Löwdin's method, and our own script averages over energy, so counts and shares are approximate.", "A shell's centre is the mean energy of the middle 80% of its filled states, over all its element's atoms, and its marks are the means around their 10% and 90% points. Its count includes its share of the bonds, so a formally empty shell has one too.", "Energies are from the Fermi level, and states are counted down to −12 eV. A shell may have gaps between its marks, so its centre is a mean and needn't be a level. Weight in a distant band can pull a mark far out, and the centre too.", "Densities of states are of both spins, and are converged to about 5%, except beside narrow peaks and in dips. Those at the Fermi level are averaged over about 0.1 eV, so beside a steep edge they take in its tail.", "The rest of the states lies in shells that aren't named, such as most elements' outer s, or in no orbital, as between the atoms. Most metals' empty p shells aren't projected on, so their neighbours' counts and shares take in part of that weight.", "The remaining notes are on the crystal's structure and ground state.", "r²SCAN can give a metal moments that are too large, or that the real one lacks, and can choose the wrong order."], "caution": "The crystal's structure or ground state is in some doubt; see the notes after the results.", "structure": {"cell": {"a": 10.819, "b": 3.565, "c": 5.716, "beta": 108.92}, "sites": [["Ni", "2a", 0, 0, 0], ["Ni", "4i", 0.2216, 0, 0.3295], ["Ni", "4i", 0.3299, 0, 0.0012], ["Rh", "4i", 0.4419, 0, 0.6721], ["Cu", "4i", 0.1156, 0, 0.6746]], "relaxed_in": "r²SCAN", "starting_structure": "a calculated one from the Alexandria database"}, "values": {"filled_shells": {"Ni 3d": {"electrons_per_atom": 8.8, "centre_eV": -2.18, "lower_mark_eV": -4.2, "upper_mark_eV": -0.7}, "Rh 4d": {"electrons_per_atom": 8.4, "centre_eV": -2.97, "lower_mark_eV": -5.2, "upper_mark_eV": -0.6}, "Cu 3d": {"electrons_per_atom": 9.7, "centre_eV": -2.98, "lower_mark_eV": -4.6, "upper_mark_eV": -1.3}}, "states_at_the_fermi_level_per_eV_per_atom": 0.83, "mean_states_per_eV_per_atom_in_ranges_from_the_fermi_level": {"−1.5 to 0 eV": 1.68, "−0.3 to 0 eV": 0.91, "0 to 0.3 eV": 0.91, "0 to 1.5 eV": 0.62}, "shares_at_the_fermi_level_percent": {"Ni 3d": 60, "Rh 4d": 24, "Cu 3d": 6, "the rest": 10}, "states_at_the_fermi_level_per_eV_per_atom_of_its_element": {"Ni 3d": 0.9, "Rh 4d": 0.88, "Cu 3d": 0.22}}, "ground_state": {"method": "r²SCAN", "program": "our DFT code", "energy_above_hull_meV_per_atom": 39, "magnetic_order": "ferromagnetic"}, "notes_on_the_results": {"notes": ["Within 1.5 eV of the Fermi level the density of states, per eV and atom and averaged over about 0.1 eV, is highest (2.27) at −1.25 eV. Within 1.5 eV of the Fermi level it is lowest (0.29) at +1.20 eV.", "The remaining notes are on the crystal's structure and ground state.", "The ground state leaves out spin–orbit coupling, which is strong on Rh, and can change or remove the moments, and with them the order and any gap."]}, "run_times": {"this_property": ["Our DFT code, r²SCAN single point with density of states (9 atoms, 847 k-points, 4,800-point k-mesh for the density of states, spin-polarised): 2.4 min on 16 vCPUs (AMD EPYC)."]}}